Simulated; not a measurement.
{"formula": "ThTaN3", "space_group": "Pm-3m", "property": "orbital make-up of the electronic states", "method": {"name": "r²SCAN, with Löwdin's projections of the states", "program": "our DFT code", "known_error": "In our tests on 61 crystals, our DFT code and VASP agreed within 0.05 eV on a centre and 1 point on a share nine times in ten, but another choice of orbitals often changes a share by 10 to 60% of itself, and typically moves a centre by 0.1 eV, or by 0.3 for an early metal's d and 0.7 for a metal's p."}, "notes": ["Our DFT code projects the states on free atoms' orbitals, made orthogonal by Löwdin's method, and our own script averages over energy, so counts and shares are approximate.", "A shell's centre is the mean energy of the middle 80% of its filled states, over all its element's atoms, and its marks are the means around their 10% and 90% points. Its count includes its share of the bonds, so a formally empty shell has one too.", "What a shell has below the lowest energy that is counted, as in the 2s bands of N, O and F, is left out, so its count can be short.", "Energies are from the valence-band top, and states are counted down to −12 eV. A shell may have gaps between its marks, so its centre is a mean and needn't be a level. Weight in a distant band can pull a mark far out, and the centre too.", "The shares of the highest filled and the lowest empty state are means over any states that are degenerate with them. Those within 0.3 eV can differ, since a flatter band nearby can outweigh that state.", "In reality the 5f states of Th are much changed by spin–orbit coupling and by correlation, which are left out, so their figures are only a rough guide.", "The rest of the states lies in shells that aren't named, such as most elements' outer s, or in no orbital, as between the atoms. Most metals' empty p shells aren't projected on, so their neighbours' counts and shares take in part of that weight.", "The d shell of Th is wide enough to take in part of the neighbours' states, so its weight in the filled states can be too high.", "The f shell of Th is empty in the free atom, so its count is mixed in from other states, and its weight in the filled states depends much on the projection.", "r²SCAN puts the empty f levels of Th too low, so their share of the lowest empty states can be too high.", "The remaining notes are on the crystal's structure and ground state.", "A real form can lie above another if it is made at high pressure or temperature. DFT can also misrank two forms, as r²SCAN puts rutile above anatase, and hcp Co above bcc.", "The ground state's two gaps alone don't show whether spin–orbit coupling has inverted the bands.", "With spin–orbit coupling a gap in r²SCAN is usually too narrow, unless the bands are inverted, so it needn't be nearer the real one than the gap without."], "caution": "The crystal's structure or ground state is in some doubt; see the notes after the results.", "values": {"filled_shells": {"Th 6d": {"electrons_per_atom": 1.5, "centre_eV": -3.64, "lower_mark_eV": -5.3, "upper_mark_eV": -1.4}, "Th 5f": {"electrons_per_atom": 0.6, "centre_eV": -2.19, "lower_mark_eV": -4.5, "upper_mark_eV": -0.8}, "Ta 5d": {"electrons_per_atom": 2.5, "centre_eV": -4.53, "lower_mark_eV": -5.7, "upper_mark_eV": -2.2}, "N 2p": {"electrons_per_atom": 4.1, "centre_eV": -3.08, "lower_mark_eV": -5.4, "upper_mark_eV": -0.9}}, "shares_within_0.3_eV_of_the_valence_band_top_percent": {"N 2p": 86, "Ta 5d": 8, "Th 6d": 2, "Th 5f": 1, "the rest": 3}, "shares_within_0.3_eV_of_the_conduction_band_bottom_percent": {"Ta 5d": 67, "Th 6d": 15, "Th 5f": 10, "N 2p": 7, "the rest": 1}, "shares_of_the_highest_filled_state_percent": {"N 2p": 96, "Th 5f": 1, "the rest": 3}, "shares_of_the_lowest_empty_state_percent": {"Ta 5d": 76, "Th 6d": 24}}, "structure": {"cell": {"a": 4.044}, "sites": [["Th", "1a", 0, 0, 0], ["Ta", "1b", 0.5, 0.5, 0.5], ["N", "3c", 0, 0.5, 0.5]], "relaxed_in": "r²SCAN", "starting_structure": "a calculated one from the Materials Project"}, "ground_state": {"method": "r²SCAN", "program": "our DFT code", "energy_above_hull_meV_per_atom": 227, "magnetic_order": "none"}, "notes_on_the_results": {"notes": ["These states are calculated without spin–orbit coupling, which would split Ta 5d, Th 5f and Th 6d, and could mix or swap the make-up of the band edges.", "The remaining notes are on the crystal's structure and ground state.", "The crystal lies 227 meV per atom above another structure of this formula, one from the Materials Project in space group Pnma.", "In r²SCAN, a gap as narrow as this crystal's is often half the real one, or less."]}, "run_times": {"this_property": ["Our DFT code, r²SCAN single point with density of states (5 atoms, 7×7×7 k-mesh, 14×14×14 k-mesh for the density of states): 8 s on 4 vCPUs (AMD EPYC)."]}}